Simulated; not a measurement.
{"formula": "BaSrSb2As2", "space_group": "Pm", "property": "Bader charges", "method": {"name": "r²SCAN+rVV10, with Bader's analysis of the density", "program": "our DFT code", "known_error": "In our tests on over 100 crystals, our DFT code's and VASP's mean charges of an element differed by 0.01 e in the median, and by about 0.3 e at most, in perchlorates, where our DFT code's match a calculation with all the electrons."}, "notes": ["A Bader charge is not an oxidation state: in a salt it's usually smaller, and in an alloy it also counts how the atoms share the space.", "Our own script averages the atoms' charges, and gives any maximum of the density on a bond between two like atoms of a non-metal or metalloid to those atoms.", "Electrons between the atoms, as in an electride, count as an atom's unless the density has a maximum there.", "The values leave out spin–orbit coupling."], "structure": {"cell": {"a": 4.551, "b": 4.283, "c": 9.562, "beta": 102.08}, "sites": [["Ba", "1a", 0, 0, 0], ["Sr", "1b", 0.1767, 0.5, 0.4017], ["Sb", "1a", 0.3777, 0, 0.7022], ["Sb", "1b", 0.7928, 0.5, 0.6797], ["As", "1a", 0.624, 0, 0.2853], ["As", "1b", 0.5654, 0.5, 0.1415]], "relaxed_in": "r²SCAN+rVV10", "starting_structure": "a calculated one from the Open Quantum Materials Database"}, "values": {"mean_charges_e": {"Ba": 1.28, "Sr": 1.41, "Sb": -0.53, "As": -0.81}, "mean_basin_volumes_Å3": {"Ba": 27.7, "Sr": 19.9, "Sb": 36.4, "As": 31.0}}, "ground_state": {"method": "r²SCAN+rVV10", "program": "our DFT code", "energy_above_hull_meV_per_atom": 7, "magnetic_order": "none"}, "run_times": {"this_property": ["Our DFT code, r²SCAN+rVV10 single point with Bader charges (6 atoms, 480 k-points): 15 s on 16 vCPUs (AMD EPYC)."]}}